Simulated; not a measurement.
{"formula": "BaZn2P2", "space_group": "P-3m1", "property": "effective masses", "method": {"name": "r²SCAN without spin–orbit coupling or phonons, as the bare bands' conductivity masses, averaged over each edge's carriers at 300 K", "program": "The DFT code and BoltzTraP2 26.3.1", "known_error": "In our tests against HSE06 with spin–orbit coupling, r²SCAN's mean masses were 8% off for the electrons of 12 semiconductors and 13% off for the holes of nine, which were mostly too light."}, "notes": ["A carrier's mass is the harmonic mean over directions.", "The distance to the next band is the least at one k-point, among the states within 0.1 eV of the edge.", "Spin–orbit coupling splits a degenerate valence top, and can make the holes' density-of-states mass lighter."], "caution": "The crystal's structure or ground state is in some doubt; see the notes after the results.", "structure": {"cell": {"a": 4.139, "c": 7.444}, "sites": [["Ba", "1a", 0, 0, 0], ["Zn", "2d", "1/3", "2/3", 0.3759], ["P", "2d", "1/3", "2/3", 0.7119]], "relaxed_in": "r²SCAN", "starting_structure": "a calculated one from the Open Quantum Materials Database"}, "values": {"electron_mass_mₑ": 0.45, "electron_masses_by_direction_mₑ": {"in the ab plane": 0.34, "along c": 1.5}, "electron_density_of_states_mass_mₑ": 2.1, "effective_density_of_conduction_states_at_300_K_per_cm3": 7.4e+19, "conduction_bottom_at": "L", "distance_to_the_next_conduction_band_eV": 1.18, "hole_mass_mₑ": 0.4, "hole_masses_by_direction_mₑ": {"in the ab plane": 0.33, "along c": 0.71}, "hole_density_of_states_mass_mₑ": 0.8, "effective_density_of_valence_states_at_300_K_per_cm3": 1.8e+19, "valence_top_at": "Γ", "distance_to_the_next_valence_band_eV": 0.0}, "ground_state": {"method": "r²SCAN", "program": "dft", "energy_above_hull_meV_per_atom": 43, "magnetic_order": "none"}, "notes_on_the_results": {"notes": ["Two bands meet at the valence top, to within 5 meV.", "The remaining notes are on the crystal's structure and ground state.", "The crystal lies 43 meV per atom above another structure of this formula, one built by analogy with a form of BaZn₂As₂, in space group Pnma.", "At its size, the gap in r²SCAN is typically 20 to 40% too narrow, by our tests, and can be under half the real one."]}, "run_times": {"this_property": ["r²SCAN single point with band energies, 6 runs (5 atoms, 243 k-points): from 8 s (bands at 254 k-points) to 13 s (bands at 320 k-points) on 4 vCPUs (Intel Xeon), summing to 65 s.", "BoltzTraP2, band interpolation and Boltzmann transport (5 atoms, 4 bands, 648 irreducible k-points): 36 s on 4 vCPUs (Intel Xeon).", "Together these used 6.7 vCPU-minutes."]}}